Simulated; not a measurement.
{"formula": "Sr2ZnBiN", "space_group": "P2_1/m", "property": "spin–orbit splittings at the band edges", "method": {"name": "r²SCAN with spin–orbit coupling", "program": "dft", "known_error": "In our tests on 11 semiconductors with no atom heavier than tellurium, r²SCAN's split-off energies were typically 5% under the measured ones (in Carrier and Wei, arXiv:cond-mat/0403409), while its gaps are usually too narrow, and its spin splittings have had only one test against measurement (Sakano et al., arXiv:1205.3005)."}, "notes": ["The bands, and so the gap, were made self-consistent with spin–orbit coupling, with no atom moved.", "The crystal has an inversion, which with time reversal keeps every level twofold, so no band's spins are split.", "Coordinates of k are in the reciprocal axes of the conventional cell.", "The remaining notes are on the crystal's structure and ground state.", "Without spin–orbit coupling, the gap in r²SCAN+rVV10 of a compound of Pb, Bi or Po can be far wider than the real one, as it is in PbTe and Bi₂Te₃.", "With spin–orbit coupling a gap in r²SCAN+rVV10 is usually too narrow, so it needn't be nearer the real one than the gap without."], "values": {"r²SCAN_gap_without_the_coupling_eV": 0.49, "r²SCAN_gap_with_the_coupling_eV": 0.38, "valence_top_at": "Γ", "conduction_bottom_at": "near k = (0.33, 0.5, −0.25)", "valence_spin_splitting_meV": 0, "valence_spin_splitting_coefficient_α_eV_Å": 0, "conduction_spin_splitting_meV": 0, "conduction_spin_splitting_coefficient_α_eV_Å": 0}, "structure": {"cell": {"a": 7.15, "b": 4.231, "c": 8.881, "beta": 108.7}, "sites": [["Sr", "2e", 0.1925, 0.25, 0.3654], ["Sr", "2e", 0.1936, 0.25, 0.969], ["Zn", "2e", 0.555, 0.25, 0.7622], ["Bi", "2e", 0.686, 0.25, 0.303], ["N", "2e", 0.834, 0.25, 0.8332]], "relaxed_in": "r²SCAN+rVV10", "starting_structure": "a guess, made by putting other elements into another crystal's structure, and relaxing or resizing it with learned potentials"}, "ground_state": {"method": "r²SCAN+rVV10", "program": "dft", "energy_above_hull_meV_per_atom": 0, "magnetic_order": "none"}, "notes_on_the_results": {"notes": ["Without the coupling, neither edge is a threefold level that lies clear of the other bands, so no split-off energy is given."]}, "run_times": {"this_property": ["r²SCAN single point, 2 runs (10 atoms): 9 s (36 k-points) and 17 s (144 k-points) on 4 vCPUs (AMD EPYC).", "r²SCAN single point with band energies (10 atoms, 96 k-points, bands at 155 k-points): 8 s on 16 vCPUs (AMD EPYC).", "r²SCAN single point with band energies (10 atoms, 96 k-points, bands at 15 k-points): 15 s on 4 vCPUs (AMD EPYC).", "r²SCAN+SOC single point with band energies (10 atoms, 60 k-points, with a search for the band edges over many further k-points): 14 s on 16 vCPUs (AMD EPYC).", "Together these used 8.6 vCPU-minutes."]}}